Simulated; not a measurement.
{"formula": "Cr5N6", "space_group": "P6_3/mcm", "property": "orbital make-up of the electronic states", "method": {"name": "r²SCAN, with Löwdin's projections of the states", "program": "our DFT code", "known_error": "In our tests on 61 crystals, our DFT code and VASP agreed within 0.05 eV on a centre and 1 point on a share nine times in ten, but another choice of orbitals often changes a share by 10 to 60% of itself, and typically moves a centre by 0.1 eV, or by 0.3 for an early metal's d and 0.7 for a metal's p."}, "notes": ["Our DFT code projects the states on free atoms' orbitals, made orthogonal by Löwdin's method, and our own script averages over energy, so counts and shares are approximate.", "A shell's centre is the mean energy of the middle 80% of its filled states, over all its element's atoms, and its marks are the means around their 10% and 90% points. Its count includes its share of the bonds, so a formally empty shell has one too.", "What a shell has below the lowest energy that is counted, as in the 2s bands of N, O and F, is left out, so its count can be short.", "Energies are from the Fermi level, and states are counted down to −12 eV. A shell may have gaps between its marks, so its centre is a mean and needn't be a level. Weight in a distant band can pull a mark far out, and the centre too.", "Densities of states are of both spins, and are converged to about 5%, except beside narrow peaks and in dips. Those at the Fermi level are averaged over about 0.1 eV, so beside a steep edge they take in its tail.", "The rest of the states lies in shells that aren't named, such as most elements' outer s, or in no orbital, as between the atoms. Most metals' empty p shells aren't projected on, so their neighbours' counts and shares take in part of that weight.", "The remaining notes are on the crystal's structure and ground state.", "r²SCAN can give a metal moments that are too large, or that the real one lacks, and can choose the wrong order."], "caution": "The crystal's structure or ground state is in some doubt; see the notes after the results.", "values": {"filled_shells": {"Cr 3d": {"electrons_per_atom": 4.4, "centre_eV": -3.29, "lower_mark_eV": -6.6, "upper_mark_eV": -0.8}, "N 2p": {"electrons_per_atom": 4.0, "centre_eV": -4.79, "lower_mark_eV": -7.1, "upper_mark_eV": -1.9}}, "states_at_the_fermi_level_per_eV_per_atom": 0.01, "mean_states_per_eV_per_atom_in_ranges_from_the_fermi_level": {"−1.5 to 0 eV": 0.52, "−0.3 to 0 eV": 0.054, "0 to 0.3 eV": 0.026, "0 to 1.5 eV": 0.46}, "shares_at_the_fermi_level_percent": {"Cr 3d": 79, "N 2p": 18, "the rest": 3}, "states_at_the_fermi_level_per_eV_per_atom_of_its_element": {"Cr 3d": 0.018, "N 2p": 0.003}}, "structure": {"cell": {"a": 4.691, "c": 10.062}, "sites": [["Cr", "4d", "1/3", "2/3", 0], ["Cr", "6g", 0.3268, 0, 0.25], ["N", "12k", 0.3452, 0, 0.6318]], "relaxed_in": "r²SCAN", "starting_structure": "a calculated one from the Open Quantum Materials Database"}, "ground_state": {"method": "r²SCAN", "program": "our DFT code", "energy_above_hull_meV_per_atom": 211, "magnetic_order": "ferrimagnetic", "kind_of_order_is_decided_in_this_method": false}, "notes_on_the_results": {"notes": ["Within 1.5 eV of the Fermi level the density of states, per eV and atom and averaged over about 0.1 eV, is highest (0.87) at −1.05 eV. It stays above half of that from −1.73 to −0.53 eV, which reaches beyond those 1.5 eV. Within 1.5 eV of the Fermi level it is lowest (0.010) at the Fermi level.", "The remaining notes are on the crystal's structure and ground state.", "The ground state's bands, in r²SCAN, touch or overlap only slightly, and that functional can close a real gap."]}, "run_times": {"this_property": ["Our DFT code, r²SCAN single point with density of states (22 atoms, 324 k-points, 1,792-point k-mesh for the density of states, spin-polarised): 3.7 min on 16 vCPUs (AMD EPYC)."]}}